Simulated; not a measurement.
{"formula": "Y2Fe3Ge4", "space_group": "Cmce", "property": "orbital make-up of the electronic states", "method": {"name": "r²SCAN, with Löwdin's projections of the states", "program": "our DFT code", "known_error": "In our tests on 61 crystals, our DFT code and VASP agreed within 0.05 eV on a centre and 1 point on a share nine times in ten, but another choice of orbitals often changes a share by 10 to 60% of itself, and typically moves a centre by 0.1 eV, or by 0.3 for an early metal's d and 0.7 for a metal's p."}, "notes": ["Our DFT code projects the states on free atoms' orbitals, made orthogonal by Löwdin's method, and our own script averages over energy, so counts and shares are approximate.", "A shell's centre is the mean energy of the middle 80% of its filled states, over all its element's atoms, and its marks are the means around their 10% and 90% points. Its count includes its share of the bonds, so a formally empty shell has one too.", "Energies are from the Fermi level, and states are counted down to −12 eV, or −17 for Y 4d, Ge 4s and Ge 4p. A shell may have gaps between its marks, so its centre is a mean and needn't be a level. Weight in a distant band can pull a mark far out, and the centre too.", "Densities of states are of both spins, and are converged to about 5%, except beside narrow peaks and in dips. Those at the Fermi level are averaged over about 0.1 eV, so beside a steep edge they take in its tail.", "The rest of the states lies in shells that aren't named, such as most elements' outer s, or in no orbital, as between the atoms. Most metals' empty p shells aren't projected on, so their neighbours' counts and shares take in part of that weight.", "The d shell of Y is wide enough to take in part of the neighbours' states, so its weight in the filled states and at the Fermi level can be too high.", "The remaining notes are on the crystal's structure and ground state.", "r²SCAN puts the magnetic metals Cr, Fe and Co too low in energy beside many of their compounds, so one that has been made can seem unstable, most of all where that element is among its competing phases.", "r²SCAN can give a metal moments that are too large, or that the real one lacks, and can choose the wrong order."], "structure": {"cell": {"a": 5.504, "b": 15.009, "c": 7.394}, "sites": [["Y", "8f", 0, 0.111, 0.4098], ["Fe", "4a", 0, 0, 0], ["Fe", "8e", 0.25, 0.2835, 0.25], ["Ge", "8e", 0.25, 0.448, 0.25], ["Ge", "8f", 0, 0.1875, 0.0388]], "relaxed_in": "r²SCAN", "starting_structure": "a calculated one from the Alexandria database"}, "values": {"filled_shells": {"Y 4d": {"electrons_per_atom": 2.3, "centre_eV": -2.8, "lower_mark_eV": -8.3, "upper_mark_eV": -0.5}, "Fe 3d": {"electrons_per_atom": 6.7, "centre_eV": -2.71, "lower_mark_eV": -4.3, "upper_mark_eV": -0.7}, "Ge 4s": {"electrons_per_atom": 1.4, "centre_eV": -8.97, "lower_mark_eV": -11.0, "upper_mark_eV": -4.5}, "Ge 4p": {"electrons_per_atom": 3.0, "centre_eV": -3.24, "lower_mark_eV": -6.4, "upper_mark_eV": -1.1}}, "states_at_the_fermi_level_per_eV_per_atom": 0.47, "mean_states_per_eV_per_atom_in_ranges_from_the_fermi_level": {"−1.5 to 0 eV": 0.64, "−0.3 to 0 eV": 0.5, "0 to 0.3 eV": 0.62, "0 to 1.5 eV": 0.67}, "shares_at_the_fermi_level_percent": {"Fe 3d": 57, "Y 4d": 19, "Ge 4p": 17, "Ge 4s": 2, "the rest": 6}, "states_at_the_fermi_level_per_eV_per_atom_of_its_element": {"Y 4d": 0.39, "Fe 3d": 0.8, "Ge 4s": 0.018, "Ge 4p": 0.18}}, "ground_state": {"method": "r²SCAN", "program": "our DFT code", "energy_above_hull_meV_per_atom": 117, "magnetic_order": "antiferromagnetic"}, "notes_on_the_results": {"notes": ["Within 1.5 eV of the Fermi level the density of states, per eV and atom and averaged over about 0.1 eV, is highest (0.80) at −0.85 eV. Within 1.5 eV of the Fermi level it is lowest (0.43) at −0.10 eV."]}, "run_times": {"this_property": ["Our DFT code, r²SCAN single point with density of states (36 atoms, 105 k-points, 540-point k-mesh for the density of states, spin-polarised): 12 min on 16 vCPUs (Intel Xeon)."]}}